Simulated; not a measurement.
{"formula": "Sc2Ir5Ge", "space_group": "Pbam", "property": "Mössbauer parameters", "of": {"nucleus": "193Ir"}, "method": {"name": "r²SCAN", "program": "dft", "known_error": "These runs use's own PAW data, which differ from the ground state's."}, "notes": ["Spin–orbit coupling is left out, which can move the gradients at and beside Ir. In our tests it moved some heavy elements' by next to nothing, and Bi's in Bi₂Se₃ by over half.", "Where the asymmetry is near 1, the signs and Vzz's axis say little."], "values": {"sites": {"Ir1": {"isomer_shift_mm_per_s": 0.24, "quadrupole_splitting_mm_per_s": 2.25, "Vzz_1e21_V_per_m2": 14.6, "asymmetry": 0.08, "Vzz_axis": "at 65° to its shortest bond (to Ir)"}, "Ir2": {"isomer_shift_mm_per_s": 0.02, "quadrupole_splitting_mm_per_s": 2.06, "Vzz_1e21_V_per_m2": 13.0, "asymmetry": 0.4, "Vzz_axis": "at 51° to its shortest bond (to Ge)"}, "Ir3": {"isomer_shift_mm_per_s": 0.45, "quadrupole_splitting_mm_per_s": 1.98, "Vzz_1e21_V_per_m2": 11.3, "asymmetry": 0.92, "Vzz_axis": "at 21° to its shortest bond (to Ir)"}}, "mean_isomer_shift_mm_per_s": 0.23}, "structure": {"cell": {"a": 5.474, "b": 10.911, "c": 4.029}, "sites": [["Sc", "4g", 0.1933, 0.1384, 0], ["Ir", "2b", 0, 0, 0.5], ["Ir", "4g", 0.1941, 0.3897, 0], ["Ir", "4h", 0.0559, 0.7545, 0.5], ["Ge", "2d", 0, 0.5, 0.5]], "relaxed_in": "r²SCAN", "starting_structure": "a guess, made by putting other elements into another crystal's structure, and relaxing or resizing it with learned potentials"}, "ground_state": {"method": "r²SCAN", "program": "dft", "energy_above_hull_meV_per_atom": 0, "magnetic_order": "none"}, "notes_on_the_results": {"notes": ["The parameters are for atoms at rest. Velocities are for the γ ray of 73 keV. The splitting has the sign of eQVzz, for the ground level's tabulated quadrupole moment Q of +751 mb (Stone, IAEA, INDC(NDS)-0833, 2021). A site's number counts its element's sites in the structure's order.", "By Löwdin's projections in the DFT code, Ir1's d orbitals hold 8.02 electrons, and dxy + dx²−y² − (dxz + dyz)/2 − dz² is −0.09, with z along the axis of Vzz; Ir2's d orbitals hold 8.05 electrons, and dxy + dx²−y² − (dxz + dyz)/2 − dz² is +0.02, with z along the axis of Vzz; Ir3's d orbitals hold 8.00 electrons, and dxy + dx²−y² − (dxz + dyz)/2 − dz² is +0.03, with z along the axis of Vzz. These counts move charge from anions to cations, so they compare only between sites with like neighbours, and to about 0.03 electron. A positive imbalance makes Vzz more positive, but uneven p orbitals, which aren't counted, often outweigh it.", "The isomer shift is against Ir metal, from the density at the nucleus by a straight line that is fitted to the measured shifts of 7 sites. So few sites make the known error itself unsure, and five of them are complex ions, which we calculated in salts of our own choice."]}, "run_times": {"this_property": ["r²SCAN single point with electric field gradients (16 atoms, 792 k-points): 2.2 min on 4 vCPUs (Intel Xeon).", "r²SCAN single point with electric field gradients on a coarser k-mesh as a check (16 atoms, 378 k-points): 1.9 min on 4 vCPUs (Intel Xeon).", "r²SCAN single point (16 atoms, 378 k-points): 13 s on 16 vCPUs (AMD EPYC).", "Together these used 20 vCPU-minutes."]}}